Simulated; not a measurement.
{"material": "amorphous In₆₂Zn₂₄Al₉Ga₅ oxide", "family": "amorphous oxide semiconductors", "design": {"base": "In", "second": "Ga", "second_percent": 5, "third": "Zn", "third_percent": 24, "fourth": "Al", "fourth_percent": 9}, "nominal_atomic_percent": {"Al": 3.78, "Ga": 2.1, "In": 26.05, "O": 57.98, "Zn": 10.08}, "method": "The learned potential PET-MAD-S 1.6 cooled 6 melts of about 100 atoms (starting temperature 3000 to 3400 K) at 66 to 210 K/ps, with its pressure corrected to DFT's, to 45% of their starting temperature, and then to 300 K in a few ps. r²SCAN+rVV10 then relaxed each glass's atoms and volume at 0 K. Springs kept the hot anions from pairing. So fast a quench leaves more disorder than a real glass has, and the composition may really crystallise or unmix. VASP then calculated the cells in r²SCAN+rVV10 at one k-point, without spin. A cell counts as relaxed if no force is over 0.15 eV/Å. A learned potential proposes how the ions follow a strain or a field, and directions in which it slides are pinned. That can leave one cell's modulus a fifth too high. The moduli are Voigt's averages, an upper bound. Neighbours are counted within 1.32 times the cation's usual distance to its three nearest anions, and their means are over the cations. The mean bond length averages each kind of bond's median. The formation energy is from the elements' crystals and molecules, whose runs had their own cutoff and k-meshes, with no correction. The electrons' responses are plain r²SCAN's. ε∞ is from our DFT code, by perturbation theory on a 3×3×3 mesh, with the cells as VASP had relaxed them. The ions' part of κ is VASP's, with Born charges from a finite field at one k-point. The spectrum is VASP's, of independent electrons on a 3×3×3 mesh, with the empty bands raised by HSE06's shift. Tauc's line is fitted where α is 30,000 to 200,000 per cm, and no gap is given where it ends well below the cells' lowest transitions. The index is at 633 nm, from our DFT code's ε∞, with that spectrum's dispersion.", "check_against_measurements": {"summary": "Against measurements on dense films and bulk glasses of oxides and oxynitrides, this method's mean error, and its root-mean-square error in a change, were: density 1% low and 5% (45 cases); Young's modulus 18% low and 21% (29 cases); index 1% high and 3% (34 cases); dielectric constant κ 3% low and 37% (76 cases); Tauc gap 13% low and 23% (31 cases, and 1 with no value). Over amorphous materials of all sorts, they were 1% high and 2% for 50 bond lengths, and 1% high and 13% for 53 coordination numbers. No formation energy or thermal conductivity was compared. Those cases had ε∞ from VASP's finite field at one k-point, so the index and κ with our DFT code's ε∞ haven't been compared with measurements.", "properties": {"density": {"bar": "met", "least_change_taken_as_resolved": "12%"}, "Young's modulus": {"bar": "missed, with an error in a change of 21% (23% among films), against a bar of 11% and 64% for predicting no change", "least_change_taken_as_resolved": "26%"}, "refractive index": {"bar": "missed, with an error in a change of 4.1% among films, against a bar of 3.5% and 19% for predicting no change", "least_change_taken_as_resolved": "7%"}, "dielectric constant κ": {"bar": "missed, with an error in a change of 37% (45% among films), against a bar of 15% and 90% for predicting no change", "least_change_taken_as_resolved": "57%"}, "mean bond length": {"bar": "missed, with an error in a change of 2.7% among films, against a bar of 2% and 22% for predicting no change", "least_change_taken_as_resolved": "4%"}, "mean coordination number": {"bar": "missed, with an error in a change of 13% (15% among films), against a bar of 10% and 69% for predicting no change", "least_change_taken_as_resolved": "17%"}}}, "density_g_per_cm3": {"mean": 6.331, "standard_error": 0.042, "cells": 6}, "youngs_modulus_gpa": {"mean": 108.467, "standard_error": 2.701, "cells": 6}, "refractive_index": {"mean": 2.137, "standard_error": 0.009, "cells": 4}, "static_dielectric_constant": {"mean": 14.943, "standard_error": 0.114, "cells": 4}, "mean_coordination": {"mean": 5.127, "standard_error": 0.027, "cells": 6}, "mean_bond_length_angstrom": {"mean": 2.083, "standard_error": 0.005, "cells": 6}, "formation_energy_ev_per_atom": {"mean": -1.879, "standard_error": 0.007, "cells": 6}, "reuss_lower_bound_on_youngs_modulus_gpa": 100.185, "neighbours": {"Al": {"O": {"number": 4.522, "median_distance_angstrom": 1.791}}, "Ga": {"O": {"number": 4.462, "median_distance_angstrom": 1.885}}, "In": {"O": {"number": 5.564, "median_distance_angstrom": 2.157}}, "O": {"Al": {"number": 0.299, "median_distance_angstrom": 1.791}, "Ga": {"number": 0.167, "median_distance_angstrom": 1.885}, "In": {"number": 2.494, "median_distance_angstrom": 2.157}, "Zn": {"number": 0.753, "median_distance_angstrom": 1.997}}, "Zn": {"O": {"number": 4.367, "median_distance_angstrom": 1.997}}}, "notes_on_the_results": {"remarks": ["1 of the 6 melts showed Bragg peaks at first, and ended amorphous only when cooled again, faster.", "HSE06's highest filled and lowest empty levels at Γ, which may be a defect's, lie 2.17, 2.35, 2.14, 2.34 eV apart in the cells. It puts the six levels on each side of the gap 1.14 eV further apart, on average, than r²SCAN does.", "No Tauc gap is given, since the fitted line ends below the cells' lowest transitions.", "The cells' own indices are 2.129, 2.138, 2.162, 2.120, and those cells' mean density is 6.313 g/cm³."]}, "run_times": ["r²SCAN response to a field in our DFT code, 4 runs (100 atoms): 26 to 29 s each on one H100."]}